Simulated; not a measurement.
{"formula": "RhZnGe", "space_group": "P4/nmm", "property": "plasma frequency and Fermi velocity", "method": {"name": "r²SCAN", "program": "The DFT code and BoltzTraP2 26.3.1", "known_error": "In our tests on 28 metals, its plasma frequencies missed the measured ones by 13% in the median and were mostly too high, most of all in the magnets Fe and FeSn, at 1.7 and 2.6 times the measured."}, "notes": ["BoltzTraP2 interpolated the bands from 228 irreducible k-points. The sums over the Fermi surface are at 300 K, without spin–orbit coupling. The plasma frequency is Drude's, unscreened. All electrons are taken to have one mean free path λ, which isn't calculated. Correlations that make electrons heavier are left out."], "values": {"plasma_frequency_eV": 5.56, "rms_fermi_velocity_1e5_m_per_s": 7.2, "resistivity_times_mean_free_path_1e-16_ohm_m2": 11.8, "lowest_plasma_frequency_eV": 4.19, "highest_plasma_frequency_eV": 6.13, "resistivity_times_mean_free_path_along_best_axis_1e-16_ohm_m2": 9.69, "resistivity_times_mean_free_path_along_worst_axis_1e-16_ohm_m2": 21.2}, "structure": {"origin_choice": 2, "cell": {"a": 3.435, "c": 7.519}, "sites": [["Rh", "2c", 0.25, 0.25, 0.2754], ["Zn", "2a", 0.75, 0.25, 0], ["Ge", "2c", 0.25, 0.25, 0.6157]], "relaxed_in": "r²SCAN", "starting_structure": "a calculated one from the Alexandria database"}, "ground_state": {"method": "r²SCAN", "program": "dft", "energy_above_hull_meV_per_atom": 121, "magnetic_order": "none"}, "notes_on_the_results": {"notes": ["The plasma frequency is 6.13 eV in the ab plane and 4.19 along c, with a root mean square of 5.56. On their own k-mesh, these sums have 0.34 states per eV and atom at the Fermi level.", "The resistivity times λ is 9.69 × 10⁻¹⁶ Ω m² in the ab plane and 21.2 along c, with a harmonic mean of 11.8."]}, "run_times": {"this_property": ["r²SCAN single point with band energies, 3 runs (6 atoms, 486 k-points): from 10 s (bands at 92 k-points) to 20 s (bands at 320 k-points) on 4 vCPUs (AMD EPYC), summing to 46 s.", "BoltzTraP2, band interpolation and Boltzmann transport, 2 runs (6 atoms, 5 bands): 13 s (92 irreducible k-points) and 14 s (228 irreducible k-points) on 4 vCPUs (AMD EPYC).", "Together these used 4.9 vCPU-minutes."]}}